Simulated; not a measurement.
{"material": "amorphous SiO₂/largely crystalline HfO₂ with an oxide layer of 50% Mg and 50% Sm", "family": "dipole layers between amorphous silica and largely crystalline hafnia", "design": {"dopant": "Mg", "codopant": "Sm", "share": 50}, "added_cations_1e14_per_cm2": {"Mg": 3.63, "Sm": 3.63}, "method": "Learned potentials made this structure. NEP89 quenched the two films, and PET-MAD relaxed them, and then, with every mass set to 25 u, melted the middle of the stack at 5000 K, held it at 3200 K for 4.5 ps, cooled it to 1400 K in 9 ps and then to 100 K, and relaxed it. r²SCAN in our DFT code at 500 eV (PAW, Γ point, dipole correction) then relaxed it for up to 12 steps, towards 0.12 eV/Å. Atoms tagged 0 stayed where the potentials put them, and those tagged 2 moved as one body. The undoped stacks' and crystalline oxides' values were calculated beforehand in our DFT code, with the same PAW files. A threshold shift is the vacuum step of a blank, which is the same stack with a layer of HfO₂, less this stack's. The learned potential is poor for open 4f shells, so it melted Y in place of Sm, and only the DFT relaxation tells the two apart. There Sm is trivalent, with its 4f electrons held in the core, so their levels are left out of the gap.", "check_against_measurements": "This method missed its check: for six elements, differences between mean shifts were 0.32 V off, where 0.25 was allowed and predicting no change gives 0.44. That supports a large change's direction, and not its size. The other quantities are unchecked. No measured shift was compared for Sm.", "limits": "There is no silicon channel, gate metal or fixed charge, and the layer was put at the interface by hand. The potentials have no explicit long-range electrostatics. PET-MAD's energies favour large dipoles more than r²SCAN's do, so it probably exaggerates differences between layers. The slab's free faces can set its gap. The melt's height is fixed by an assumed volume for each oxide, which the added thickness mostly repeats.", "note": "This is one small glass. Its step scatters from glass to glass by 0.6 to 1.2 V, depending on the layer, so only the mean of many is a prediction. A state's shares are as our DFT code divides it among the atoms, and another division would give other shares.", "caution": "Some of these results are doubtful; see the notes after them.", "zero_of_the_shifts": "The blank only adds HfO₂ to HfO₂, which should shift nothing, yet its vacuum step lies 0.26 ± 0.05 V from that of the stack with no layer, for an unknown cause. So the zero of these shifts is unsure by about that much, and those from the blank were mostly more negative than the measured ones.", "threshold_shift_of_all_cells_V": {"mean": -0.436, "standard_error": 0.072, "cells": 128, "mean_from_the_stack_with_no_layer": -0.172}, "r2SCAN": {"vacuum_step_hafnia_less_silica_eV": -0.338, "slab_gap_eV": 4.184, "highest_filled_state_shares": {"Si": 0.0, "O": 0.95, "Hf": 0.04, "Mg": 0.01, "Sm": 0.0}, "lowest_empty_state_shares": {"Si": 0.12, "O": 0.66, "Hf": 0.08, "Mg": 0.04, "Sm": 0.1}, "threshold_shift_V": -1.066, "largest_force_left_eV_per_angstrom": 0.084, "dopants": {"Mg": {"effective_coordination_number": 3.9, "oxygen_bond_angstrom": 2.01, "share_of_its_oxygens_on_Si": 0.44, "share_of_its_oxygens_on_Hf": 0.69}, "Sm": {"effective_coordination_number": 5.48, "oxygen_bond_angstrom": 2.338, "share_of_its_oxygens_on_Si": 0.37, "share_of_its_oxygens_on_Hf": 0.74}}, "Si_O_Si_bridges": 42, "oxygens_on_one_Si": 12, "O_O_bonds": 0}, "structure_from_the_learned_potentials": {"cell_angstrom": [10.5, 10.5, 29.0], "elements": "Si O Si O O Si Si O Si O O O O Si O Si O O O O Si O Si O O Si Si Si O O O O Si O O Si O O O Si O O O Si O Si O O O O O O O Si Si O O O O O O O Si Si Si O Si O O Si O O O Hf O O O Hf Hf O Hf O O O O O O O O O O Hf O O O Hf O O O Hf O O O O O Hf O O O Hf O Hf O Hf Hf O Hf O O O O O Hf Hf O Hf Hf O O O Hf O Hf Hf O O Hf O O O Hf O Hf Hf Mg O O Sm Sm O Mg Mg O O O Sm O O O Mg O Sm", "tags": "000011000110111111111010000111101010110101001101010011001110000000001100122111212212122122211111112122112221221221221211122211112212211221222111111111111111111111", "positions_angstrom": [[4.75, 7.036, 8.834], [2.42, 5.132, 6.088], [0.911, 1.338, 6.353], [9.968, 1.146, 5.584], [9.952, 9.28, 12.188], [7.298, 5.616, 9.481], [4.015, 5.354, 6.465], [6.361, 6.863, 9.044], [9.177, 10.267, 6.017], [0.722, 7.974, 14.26], [8.368, 0.922, 12.21], [8.077, 5.046, 8.186], [10.051, 7.506, 9.701], [4.232, 0.538, 11.354], [6.547, 4.472, 10.363], [10.065, 7.909, 13.112], [2.761, 4.527, 10.68], [10.452, 6.673, 12.12], [5.684, 0.444, 12.092], [1.87, 8.687, 10.071], [1.704, 4.852, 9.532], [4.184, 5.686, 8.074], [3.052, 8.185, 11.084], [8.884, 2.545, 8.298], [4.571, 6.675, 5.677], [6.017, 2.934, 6.44], [1.333, 4.062, 6.681], [6.92, 1.359, 11.6], [2.883, 7.321, 12.427], [6.017, 7.354, 15.272], [3.747, 9.536, 11.504], [9.097, 10.41, 7.657], [9.882, 6.217, 10.691], [2.568, 8.235, 5.696], [4.53, 0.942, 9.78], [8.727, 3.839, 7.325], [0.389, 1.226, 12.425], [7.044, 1.232, 9.967], [7.56, 3.459, 6.236], [5.566, 6.21, 16.358], [10.188, 4.301, 6.688], [6.456, 2.782, 12.197], [1.618, 2.688, 5.847], [0.97, 7.788, 9.049], [1.824, 6.401, 9.01], [9.779, 0.288, 11.658], [4.386, 8.223, 7.773], [8.638, 4.132, 12.389], [6.209, 0.022, 7.692], [9.856, 0.6, 10.072], [0.701, 8.116, 7.515], [10.209, 9.089, 5.496], [0.153, 4.884, 10.151], [1.832, 1.468, 13.259], [6.171, 10.5, 6.062], [0.667, 1.459, 7.952], [3.177, 5.313, 14.219], [3.706, 9.078, 16.049], [4.152, 7.21, 10.32], [5.818, 1.536, 5.601], [7.659, 10.104, 5.487], [1.819, 3.884, 8.203], [4.148, 8.184, 6.151], [5.887, 1.155, 8.802], [1.2, 8.951, 6.21], [4.926, 4.071, 6.048], [9.696, 1.158, 8.543], [5.078, 9.391, 5.561], [8.281, 6.144, 10.653], [7.112, 4.275, 11.945], [1.77, 10.483, 6.222], [5.759, 2.565, 8.011], [1.466, 9.929, 17.526], [4.321, 2.569, 23.089], [0.321, 9.573, 21.501], [4.093, 4.761, 19.462], [1.522, 3.052, 13.603], [5.702, 9.537, 19.334], [6.987, 7.819, 21.986], [6.861, 0.812, 19.841], [4.324, 6.068, 23.088], [3.178, 0.82, 23.511], [9.47, 3.487, 18.653], [5.62, 7.818, 23.459], [1.567, 7.933, 19.543], [0.323, 6.071, 21.5], [5.572, 9.572, 21.502], [6.236, 5.362, 12.788], [0.368, 4.319, 23.456], [8.097, 2.569, 21.697], [8.1, 6.07, 21.696], [10.159, 6.934, 15.925], [1.386, 4.305, 19.844], [5.447, 0.844, 15.834], [4.043, 10.105, 18.462], [5.514, 6.118, 19.424], [9.671, 6.345, 17.892], [1.429, 0.815, 19.998], [8.428, 4.32, 23.508], [8.215, 7.822, 18.132], [5.569, 2.57, 21.502], [3.18, 7.82, 23.51], [9.522, 2.335, 15.116], [6.848, 7.759, 19.884], [0.318, 2.568, 21.498], [9.573, 2.568, 23.085], [3.177, 4.32, 23.513], [9.31, 8.695, 16.597], [5.619, 4.318, 23.458], [9.576, 9.568, 23.089], [2.868, 2.233, 18.571], [9.572, 6.068, 23.086], [0.371, 0.82, 23.458], [9.511, 3.792, 16.521], [1.736, 4.32, 21.985], [2.85, 9.57, 21.698], [2.93, 8.248, 17.892], [5.572, 6.069, 21.501], [6.582, 6.3, 17.685], [7.691, 2.799, 16.991], [6.859, 4.238, 19.861], [8.43, 0.821, 23.513], [4.323, 9.57, 23.087], [6.986, 0.82, 21.987], [5.577, 2.53, 18.253], [0.367, 9.727, 19.32], [5.751, 2.74, 16.279], [5.821, 4.737, 15.712], [2.847, 2.57, 21.7], [2.85, 6.068, 21.699], [4.261, 2.903, 19.688], [5.62, 0.821, 23.46], [1.736, 0.819, 21.984], [2.216, 3.943, 15.266], [3.712, 2.891, 16.013], [8.098, 9.57, 21.705], [1.738, 7.819, 21.984], [9.8, 0.818, 18.428], [8.429, 7.817, 23.512], [0.37, 7.821, 23.457], [6.985, 4.319, 21.984], [8.7, 5.396, 15.577], [7.655, 2.587, 19.008], [0.829, 2.542, 19.042], [0.459, 6.092, 19.444], [1.862, 0.664, 14.653], [8.794, 7.528, 14.0], [10.307, 0.484, 16.316], [2.827, 7.49, 14.82], [4.058, 6.523, 16.876], [9.823, 2.94, 13.299], [5.694, 9.346, 15.968], [0.871, 2.562, 16.934], [6.705, 9.196, 17.65], [3.106, 1.383, 12.208], [3.206, 0.768, 16.709], [0.66, 4.987, 15.831], [9.296, 8.575, 19.504], [4.389, 7.752, 19.282], [7.386, 6.172, 14.279], [1.578, 7.32, 16.643], [3.992, 5.39, 12.176]]}, "structure_after_r2SCAN": {"cell_angstrom": [10.5, 10.5, 29.0], "elements": "Si O Si O O Si Si O Si O O O O Si O Si O O O O Si O Si O O Si Si Si O O O O Si O O Si O O O Si O O O Si O Si O O O O O O O Si Si O O O O O O O Si Si Si O Si O O Si O O O Hf O O O Hf Hf O Hf O O O O O O O O O O Hf O O O Hf O O O Hf O O O O O Hf O O O Hf O Hf O Hf Hf O Hf O O O O O Hf Hf O Hf Hf O O O Hf O Hf Hf O O Hf O O O Hf O Hf Hf Mg O O Sm Sm O Mg Mg O O O Sm O O O Mg O Sm", "tags": "000011000110111111111010000111101010110101001101010011001110000000001100122111212212122122211111112122112221221221221211122211112212211221222111111111111111111111", "positions_angstrom": [[4.75, 7.036, 8.834], [2.42, 5.132, 6.088], [0.911, 1.338, 6.353], [9.968, 1.146, 5.584], [9.992, 9.319, 12.033], [7.287, 5.615, 9.463], [4.015, 5.354, 6.465], [6.361, 6.863, 9.044], [9.177, 10.267, 6.017], [0.588, 8.168, 14.167], [8.334, 0.886, 12.196], [8.077, 5.046, 8.186], [10.057, 7.494, 9.696], [4.209, 0.574, 11.318], [6.517, 4.456, 10.293], [9.976, 7.991, 13.001], [2.746, 4.474, 10.641], [10.399, 6.676, 12.119], [5.65, 0.448, 12.067], [1.881, 8.76, 9.97], [1.688, 4.85, 9.526], [4.184, 5.686, 8.074], [3.012, 8.253, 11.03], [8.884, 2.545, 8.298], [4.571, 6.675, 5.677], [6.017, 2.934, 6.44], [1.333, 4.062, 6.681], [6.9, 1.356, 11.595], [2.741, 7.359, 12.315], [5.803, 7.648, 15.036], [3.647, 9.606, 11.544], [9.097, 10.41, 7.657], [9.854, 6.207, 10.686], [2.568, 8.235, 5.696], [4.522, 0.912, 9.736], [8.727, 3.839, 7.325], [0.371, 1.319, 12.307], [7.034, 1.24, 9.964], [7.56, 3.459, 6.236], [5.471, 6.523, 16.186], [10.188, 4.301, 6.688], [6.447, 2.789, 12.183], [1.618, 2.688, 5.847], [0.97, 7.788, 9.049], [1.836, 6.407, 9.029], [9.756, 0.334, 11.616], [4.386, 8.223, 7.773], [8.661, 4.11, 12.13], [6.209, 0.022, 7.692], [9.826, 0.628, 10.045], [0.701, 8.116, 7.515], [10.209, 9.089, 5.496], [0.137, 4.888, 10.13], [1.816, 1.624, 13.105], [6.171, 10.5, 6.062], [0.667, 1.459, 7.952], [3.1, 5.478, 14.197], [3.65, 9.36, 15.984], [4.159, 7.302, 10.302], [5.818, 1.536, 5.601], [7.659, 10.104, 5.487], [1.819, 3.884, 8.203], [4.148, 8.184, 6.151], [5.887, 1.155, 8.802], [1.2, 8.951, 6.21], [4.926, 4.071, 6.048], [9.696, 1.158, 8.543], [5.078, 9.391, 5.561], [8.253, 6.178, 10.618], [7.107, 4.266, 11.856], [1.77, 10.483, 6.222], [5.759, 2.565, 8.011], [1.365, 10.207, 17.36], [4.21, 3.018, 22.858], [0.209, 10.022, 21.269], [3.98, 5.148, 19.343], [1.512, 3.219, 13.387], [5.61, 9.954, 19.127], [6.876, 8.268, 21.755], [6.74, 1.256, 19.6], [4.212, 6.517, 22.857], [3.066, 1.269, 23.28], [9.371, 3.835, 18.367], [5.508, 8.267, 23.227], [1.445, 8.349, 19.417], [0.212, 6.52, 21.269], [5.46, 10.021, 21.271], [6.282, 5.372, 12.704], [0.257, 4.768, 23.224], [7.986, 3.018, 21.466], [7.988, 6.519, 21.464], [10.054, 7.172, 15.826], [1.249, 4.746, 19.598], [5.392, 1.154, 15.561], [3.924, 10.536, 18.383], [5.372, 6.525, 19.183], [9.545, 6.749, 17.761], [1.32, 1.259, 19.761], [8.316, 4.768, 23.277], [8.086, 8.215, 17.943], [5.457, 3.02, 21.271], [3.068, 8.269, 23.279], [9.478, 2.575, 14.859], [6.738, 8.161, 19.654], [0.206, 3.017, 21.266], [9.461, 3.017, 22.854], [3.065, 4.769, 23.282], [9.15, 8.991, 16.332], [5.507, 4.767, 23.227], [9.464, 10.017, 22.858], [2.773, 2.7, 18.379], [9.461, 6.517, 22.854], [0.26, 1.269, 23.226], [9.421, 4.02, 16.255], [1.624, 4.769, 21.753], [2.738, 10.019, 21.467], [2.807, 8.608, 17.778], [5.46, 6.518, 21.27], [6.517, 6.684, 17.467], [7.614, 3.07, 16.719], [6.744, 4.659, 19.605], [8.318, 1.27, 23.282], [4.212, 10.019, 22.856], [6.874, 1.268, 21.756], [5.477, 2.95, 17.962], [0.253, 10.153, 19.135], [5.698, 3.053, 15.987], [5.78, 5.082, 15.498], [2.735, 3.019, 21.468], [2.739, 6.517, 21.467], [4.217, 3.3, 19.466], [5.508, 1.27, 23.228], [1.624, 1.268, 21.752], [2.037, 4.098, 15.145], [3.678, 3.22, 15.769], [7.986, 10.019, 21.473], [1.626, 8.268, 21.753], [9.725, 1.184, 18.147], [8.317, 8.266, 23.281], [0.259, 8.27, 23.225], [6.874, 4.768, 21.753], [8.583, 5.659, 15.458], [7.531, 3.004, 18.752], [0.753, 2.976, 18.821], [0.365, 6.523, 19.247], [1.811, 0.848, 14.5], [8.627, 7.71, 13.777], [10.161, 0.624, 16.032], [2.772, 7.695, 14.724], [4.007, 6.777, 16.83], [9.921, 3.103, 13.075], [5.607, 9.659, 15.731], [0.871, 2.957, 16.667], [6.585, 9.585, 17.424], [3.113, 1.514, 12.097], [3.122, 1.12, 16.569], [0.532, 5.3, 15.556], [9.155, 9.05, 19.269], [4.284, 8.18, 19.13], [7.243, 6.373, 14.17], [1.476, 7.579, 16.587], [3.966, 5.403, 12.177]]}, "notes_on_the_results": {"known_limit": "Where our DFT code holds a lanthanide's 4f shell in the core, it uses pslibrary's PAW files with an added f projector. That projector was set by agreement with VASP, so a repeat in VASP isn't wholly independent. "}, "run_times": ["melt and quench of 2 cells with the learned potential PET-MAD, 64 runs (162 atoms): 2,073 to 5,385 s each on 4 vCPUs (AMD EPYC, Intel Xeon).", "r²SCAN relaxation in our DFT code, 128 runs (162 atoms): 126 to 837 s each on 16 vCPUs (AMD EPYC, Intel Xeon).", "HSE06 single point in our DFT code, 4 runs (162 atoms): 454 to 574 s each on 16 vCPUs (AMD EPYC)."]}